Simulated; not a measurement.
{"property": "cleavage", "host": "Ni2Al3", "host_structure": "D5₁₃", "plane": "(1 0 -1 0)", "series": ["The cleavage of D5₁₃ Ni2Al3", "The cleavage of D5₁₃ crystals on (1 0 -1 0)"], "definition": "The work of separation is the energy to part the crystal at a cut, per unit area, and so is the sum of the two new faces' energies. The rigid one moves the two sides apart with no atom relaxed, and the traction is its slope with the opening. The cut is the one with the lowest relaxed work that was found in the plane's own cell, and the lowest work also counts any wider cell that was searched. Griffith's toughness is the stress intensity at which a sharp mode-I crack on this plane releases the lowest work, by anisotropic elasticity in plane strain. It is given as a range over the directions of the crack's front. It leaves out lattice trapping and plastic flow, so a ductile metal's real toughness is far higher. The z axis is the plane's normal, so a slab's upper face is (1 0 -1 0).", "method": "r²SCAN in VASP 6.6.1 (a patched build), on 25 atoms that are 17.3 Å thick, in a cell of 4.00 × 4.86 Å, with about 12.5 Å of vacuum once they're apart. The learned potential PET-MAD ranked 11 cuts of the plane's own cell, and searched the lowest for other forms, in 166 relaxations from shakes and bursts of heat. It searched 3 doubled cells likewise, for reconstructions and stepped cuts, in 1428 more. r²SCAN then relaxed the starts that are listed, and every value and structure here is DFT's. No atom was added or removed, and a reconstruction of a longer period would be missed. Proposed forms in which a layer peels off were left out, since in a metastable crystal they begin another phase. So were clean faces on which the search's heat or hard shakes had put an atom on another element's site, or sunk one metal below another, which takes diffusion. The slab's middle, with 5 of its atoms, was held as in the crystal. The rest was relaxed on 32 k-points, and the energy is on 80 k-points, with Methfessel–Paxton smearing of 0.2 eV and, where its faces differ, a dipole correction. A relaxation had that only if the slab has a gap and its two vacuum levels differ by over 1 eV. The closed cell has the same points in the plane, and its cut was opened by lengthening its third vector, with fewer points along that as it opens, which can move the curve's tail by up to 3% of the work. All values are from plane waves to 600 eV and the PAW datasets Ni_sv_GW and Al. Stresses were corrected for the basis's Pulay stress. Moments, parallel on each face, were tried on any d elements among the atoms that lose bonds. A magnetic state is given if it's over 4 meV lower, so where moments are just setting in, a traction can be too high by a few per cent of the peak. PBEsol, RPBE and r²SCAN+rVV10 repeated the key energies, and the traction at r²SCAN's peak, as single points on its structures, strained to their own lattices, but for r²SCAN+rVV10, which is on r²SCAN's. The other functionals had the starting moments of r²SCAN's magnetic states, and tried no others. Bader's charges are from critic2. Neighbours are listed out to 2.95 Å, or to 1.22 times the nearest one's distance if that is more, and gaps are those on the k-mesh. There is no spin–orbit coupling, zero-point motion or temperature.", "known_errors": "The main method missed its check against published measurements, most of them taken from abstracts or at second hand: Griffith's toughness was off by 64% (1.3 MPa√m) at the median of 12 measured planes of metallic crystals, and too low in 9, as plastic flow adds to the real one, and the order was right in 60% of the pairs whose measurements differ by over 30%. The plane of lowest toughness was one that is seen to cleave most readily in 36 of 47 crystals. In a sample of planes, a finer k-mesh or a thicker slab moved the work by under 1%, but by 3% where a face reconstructs deeply. Single points in a second code, our DFT code, on the same structures gave most works within 2%, and all within about 4%. With dispersion a slab still attracts its images: twice the vacuum raised such functionals' works by up to 0.013 J/m², which is 3% of a layered crystal's. A harder search of the wider cells was then added wherever a wider form competes, except in metallic elements, but such a plane may have a still lower one. The traction is that of the cut of the lowest rigid work, and on the learned potential another cut's peak is over 10% lower in 4% of planes.", "rigid_work_of_separation_J_per_m2": {"r2SCAN": 4.26, "PBEsol": 4.24, "RPBE": 3.48, "r2SCAN+rVV10": 4.66}, "relaxed_work_of_separation_J_per_m2": {"r2SCAN": 3.99, "PBEsol": 4.01, "RPBE": 3.27, "r2SCAN+rVV10": 4.39}, "relaxed_work_of_separation_in_a_wider_cell_J_per_m2": {"r2SCAN": 3.86, "PBEsol": 3.85, "RPBE": 3.21, "r2SCAN+rVV10": 4.23}, "agreement_on_the_lowest_work": "The methods span 1.02 J/m², or 27% of their mean size.", "peak_traction_GPa": {"r2SCAN": 26.2, "PBEsol": 25.1, "RPBE": 21.8, "r2SCAN+rVV10": 27.0}, "agreement_on_the_traction": "The methods span 5.2 GPa, or 21% of their mean size.", "opening_at_the_peak_r2SCAN_ang": 0.6, "Griffith_toughness_r2SCAN_MPa_sqrt_m": [0.97, 1.0], "stiffness_along_the_normal_r2SCAN_GPa": 274, "cut": {"bonds_broken_in_the_cell": "3 Ni–Al of 2.42 Å, 2 Ni–Al of 2.52 Å, 1 Ni–Ni of 2.71 Å, 1 Al–Al of 2.72 Å, 3 Al–Al of 2.87 Å", "outermost_atoms": "1 Al on the upper face and 1 Ni + 1 Al on the lower", "gap_between_its_atomic_planes_ang": 1.16, "bonds_broken_per_nm2": 51.4, "rigid_work_per_broken_bond_r2SCAN_eV": 0.52}, "perfect_crystal_r2SCAN": {"space_group": "P-3m1 (164)", "conventional_cell_to_which_the_indices_refer": {"a_ang": 4.002, "c_ang": 4.86, "gamma": 120.0}, "atoms": [{"element": "Ni", "neighbours_ang": "4 Al at 2.418, 1 Al at 2.441, 3 Al at 2.517, 3 Ni at 2.712", "bader_charge_e": -2.65}, {"element": "Al", "neighbours_ang": "1 Ni at 2.420, 1 Ni at 2.441, 3 Ni at 2.517, 3 Al at 2.723, 3 Al at 2.874", "bader_charge_e": 1.73}, {"element": "Al", "neighbours_ang": "6 Ni at 2.417, 6 Al at 2.874", "bader_charge_e": 1.84}]}, "rigid_opening_r2SCAN": {"columns": ["opening_ang", "energy_J_per_m2", "traction_GPa"], "rows": ["0 | 0.0 | -0.02", "0.15 | 0.111 | 13.6", "0.3 | 0.379 | 21.4", "0.45 | 0.731 | 25.4", "0.6 | 1.116 | 26.2", "0.8 | 1.631 | 25.1", "1.05 | 2.211 | 21.7", "1.4 | 2.87 | 16.1", "1.9 | 3.498 | 9.53", "2.6 | 3.911 | 4.36", "3.6 | 4.163 | 1.15", "apart | 4.256 | –"]}, "starts_on_the_coarser_mesh_r2SCAN": [{"start": "the rigid cut", "cut": {"bonds_broken_in_the_cell": "5 Ni–Al of 2.42 Å, 1 Ni–Al of 2.44 Å, 5 Ni–Al of 2.52 Å, 4 Ni–Ni of 2.71 Å, 1 Al–Al of 2.72 Å, 3 Al–Al of 2.87 Å", "outermost_atoms": "1 Ni on the upper face and 1 Ni + 1 Al on the lower", "shape": "the sides interlock by 1.16 Å"}, "work_J_per_m2": 5.9, "ended": "with atoms on other sites"}, {"start": "the rigid cut", "work_J_per_m2": 3.99, "ended": "as the one given"}, {"start": "the rigid cut", "cut": {"bonds_broken_in_the_cell": "2 Ni–Al of 2.42 Å, 4 Ni–Al of 2.52 Å, 2 Ni–Ni of 2.71 Å, 2 Al–Al of 2.72 Å, 2 Al–Al of 2.87 Å", "outermost_atoms": "1 Ni + 1 Al on both faces", "gap_between_its_atomic_planes_ang": 1.16}, "work_J_per_m2": 4.89}, {"start": "another start's end, with its atoms renumbered", "cut": {"bonds_broken_in_the_cell": "5 Ni–Al of 2.42 Å, 1 Ni–Al of 2.44 Å, 5 Ni–Al of 2.52 Å, 4 Ni–Ni of 2.71 Å, 1 Al–Al of 2.72 Å, 3 Al–Al of 2.87 Å", "outermost_atoms": "1 Ni on the upper face and 1 Ni + 1 Al on the lower", "shape": "the sides interlock by 1.16 Å"}, "work_J_per_m2": 5.9}, {"start": "the potential's lowest", "cut": {"bonds_broken_in_the_cell": "2 Ni–Al of 2.42 Å, 4 Ni–Al of 2.52 Å, 2 Ni–Ni of 2.71 Å, 2 Al–Al of 2.72 Å, 2 Al–Al of 2.87 Å", "outermost_atoms": "1 Ni + 1 Al on both faces", "gap_between_its_atomic_planes_ang": 1.16}, "work_J_per_m2": 4.02}, {"start": "the potential's lowest", "cut": {"bonds_broken_in_the_cell": "5 Ni–Al of 2.42 Å, 1 Ni–Al of 2.44 Å, 5 Ni–Al of 2.52 Å, 4 Ni–Ni of 2.71 Å, 1 Al–Al of 2.72 Å, 3 Al–Al of 2.87 Å", "outermost_atoms": "1 Ni on the upper face and 1 Ni + 1 Al on the lower", "shape": "the sides interlock by 1.16 Å"}, "work_J_per_m2": 4.5}, {"start": "a shake of the best", "work_J_per_m2": 3.99}, {"start": "the potential's lowest", "cells": 2, "work_J_per_m2": 3.86, "ended": "as the one given"}, {"start": "the potential's lowest", "cells": 2, "work_J_per_m2": 3.96}, {"start": "the potential's lowest", "cells": 2, "work_J_per_m2": 3.85}], "relaxed_slab_r2SCAN": {"work_function_eV": {"upper_face": 3.96, "lower_face": 4.38}, "outermost_atoms_of_the_upper_face": [{"element": "Al", "depth_ang": 0.0, "moved_outwards_ang": -0.07, "moved_sideways_ang": 0.31, "neighbours_ang": "2 Ni at 2.289, 1 Ni at 2.438, 1 Al at 2.693", "bader_charge_e": 1.26}, {"element": "Ni", "depth_ang": 1.05, "moved_outwards_ang": 0.04, "moved_sideways_ang": 0.04, "neighbours_ang": "2 Al at 2.289, 3 Al at 2.428, 2 Al at 2.577, 2 Ni at 2.704", "bader_charge_e": -2.82}, {"element": "Al", "depth_ang": 1.09, "moved_outwards_ang": -0.01, "moved_sideways_ang": 0.05, "neighbours_ang": "2 Ni at 2.431, 2 Ni at 2.507, 2 Al at 2.724, 1 Al at 2.868", "bader_charge_e": 1.5}, {"element": "Ni", "depth_ang": 2.2, "moved_outwards_ang": 0.04, "moved_sideways_ang": 0.02, "neighbours_ang": "3 Al at 2.425, 2 Al at 2.440, 2 Al at 2.507, 1 Al at 2.546, 2 Ni at 2.704, 1 Ni at 2.761", "bader_charge_e": -2.54}, {"element": "Al", "depth_ang": 2.3, "moved_outwards_ang": -0.06, "moved_sideways_ang": 0.0, "neighbours_ang": "1 Ni at 2.422, 1 Ni at 2.442, 1 Ni at 2.469, 2 Ni at 2.577, 1 Al at 2.680, 1 Al at 2.693, 2 Al at 2.724, 2 Al at 2.850", "bader_charge_e": 1.73}], "outermost_atoms_of_the_lower_face": [{"element": "Ni", "depth_ang": 0.0, "moved_outwards_ang": -0.15, "moved_sideways_ang": 0.02, "neighbours_ang": "1 Al at 2.300, 2 Al at 2.406, 2 Al at 2.430, 2 Ni at 2.647", "bader_charge_e": -1.94}, {"element": "Al", "depth_ang": 0.03, "moved_outwards_ang": -0.17, "moved_sideways_ang": 0.01, "neighbours_ang": "3 Ni at 2.424, 1 Ni at 2.432, 2 Al at 2.647, 1 Al at 2.773", "bader_charge_e": 1.44}, {"element": "Al", "depth_ang": 0.93, "moved_outwards_ang": 0.07, "moved_sideways_ang": 0.03, "neighbours_ang": "1 Ni at 2.395, 2 Ni at 2.406, 1 Ni at 2.466, 1 Ni at 2.577, 2 Al at 2.647, 1 Al at 2.755, 2 Al at 2.885", "bader_charge_e": 1.73}, {"element": "Ni", "depth_ang": 0.96, "moved_outwards_ang": 0.04, "moved_sideways_ang": 0.0, "neighbours_ang": "1 Al at 2.395, 2 Al at 2.422, 3 Al at 2.463, 1 Al at 2.509, 2 Ni at 2.647, 1 Ni at 2.759", "bader_charge_e": -2.23}, {"element": "Al", "depth_ang": 2.19, "moved_outwards_ang": -0.03, "moved_sideways_ang": 0.03, "neighbours_ang": "1 Ni at 2.300, 3 Ni at 2.400, 2 Ni at 2.462, 1 Al at 2.773, 1 Al at 2.842, 2 Al at 2.861, 2 Al at 2.885", "bader_charge_e": 1.88}], "structure": {"cell_ang": [[4.002, 0.0, 0.0], [0.0, 4.86, 0.0], [0.0, 0.0, 28.7]], "atoms_ang": ["Ni -2.001 -0.726 6.398", "Al -2.001 -3.158 6.424", "Ni 0.000 -4.148 7.363", "Al 0.000 -1.682 7.333", "Al 2.001 -0.028 8.590", "Ni 0.000 -0.718 9.722", "Al 0.000 -3.149 9.665", "Ni 2.001 -4.151 10.874", "Al 2.001 -1.720 10.874", "Al 4.002 0.010 12.017", "Ni 2.001 -0.710 13.182", "Al 2.001 -3.151 13.182", "Ni 4.002 -4.150 14.337", "Al 4.002 -1.709 14.337", "Al 6.003 0.000 15.492", "Ni 4.002 -0.714 16.662", "Al 4.002 -3.155 16.653", "Ni 6.003 -4.153 17.797", "Al 6.003 -1.704 17.800", "Al 8.004 -0.016 18.983", "Ni 6.003 -0.732 20.153", "Al 6.003 -3.152 20.055", "Ni 8.004 -4.187 21.307", "Al 8.004 -1.755 21.264", "Al 10.005 0.311 22.357"]}}, "slab_in_the_wider_cell_r2SCAN": {"cell": "6.30 × 6.30 Å at 101°", "sort": "a reconstruction of the same cut", "work_function_eV": {"upper_face": 3.97, "lower_face": 4.24}, "outermost_atoms_of_the_upper_face": [{"element": "Al", "depth_ang": 0.0, "neighbours_ang": "2 Ni at 2.290, 1 Ni at 2.440, 1 Al at 2.693", "bader_charge_e": 1.24}, {"element": "Ni", "depth_ang": 1.05, "neighbours_ang": "2 Al at 2.290, 3 Al at 2.428, 2 Al at 2.574, 2 Ni at 2.707", "bader_charge_e": -2.79}, {"element": "Al", "depth_ang": 1.1, "neighbours_ang": "2 Ni at 2.431, 2 Ni at 2.507, 2 Al at 2.720, 1 Al at 2.860", "bader_charge_e": 1.48}, {"element": "Ni", "depth_ang": 2.21, "neighbours_ang": "3 Al at 2.421, 2 Al at 2.441, 2 Al at 2.508, 1 Al at 2.537, 2 Ni at 2.707, 1 Ni at 2.749", "bader_charge_e": -2.53}, {"element": "Al", "depth_ang": 2.3, "neighbours_ang": "1 Ni at 2.422, 1 Ni at 2.442, 1 Ni at 2.469, 2 Ni at 2.574, 1 Al at 2.675, 1 Al at 2.693, 2 Al at 2.721, 2 Al at 2.853", "bader_charge_e": 1.72}], "outermost_atoms_of_the_lower_face": [{"element": "Al", "depth_ang": 0.0, "neighbours_ang": "1 Ni at 2.317, 2 Ni at 2.347, 1 Ni at 2.479, 2 Al at 2.800, 1 Al at 2.849", "bader_charge_e": 1.21}, {"element": "Ni", "depth_ang": 0.08, "neighbours_ang": "1 Al at 2.303, 1 Al at 2.317, 1 Al at 2.360, 2 Al at 2.373, 2 Ni at 2.707", "bader_charge_e": -2.15}, {"element": "Al", "depth_ang": 0.26, "neighbours_ang": "1 Ni at 2.360, 2 Ni at 2.409, 1 Al at 2.571, 2 Al at 2.649", "bader_charge_e": 1.43}, {"element": "Al", "depth_ang": 0.99, "neighbours_ang": "1 Ni at 2.373, 1 Ni at 2.412, 1 Ni at 2.455, 1 Ni at 2.523, 1 Ni at 2.536, 1 Al at 2.649, 1 Al at 2.800, 2 Al at 2.815, 1 Al at 2.887", "bader_charge_e": 1.62}, {"element": "Ni", "depth_ang": 1.1, "neighbours_ang": "1 Al at 2.347, 2 Al at 2.411, 2 Al at 2.456, 2 Al at 2.469, 1 Ni at 2.707, 1 Ni at 2.777, 1 Ni at 2.797", "bader_charge_e": -2.41}], "structure": {"cell_ang": [[4.002, -4.86, 0.0], [4.002, 4.86, 0.0], [0.0, 0.0, 28.7]], "atoms_ang": ["Ni -2.002 -2.446 8.626", "Al -2.002 -3.321 6.306", "Ni -0.061 -4.050 7.407", "Al -0.032 -1.597 7.298", "Al 2.000 -0.145 8.603", "Ni -0.071 -0.761 9.692", "Al 0.079 -3.181 9.710", "Ni 2.000 -4.149 10.873", "Al 2.000 -1.709 10.898", "Al 3.996 0.006 12.022", "Ni 2.000 -0.710 13.182", "Al 2.000 -3.151 13.182", "Ni 4.001 -4.150 14.337", "Al 4.001 -1.709 14.337", "Al 6.002 0.000 15.492", "Ni 4.002 -0.707 16.658", "Al 4.001 -3.150 16.653", "Ni 6.002 -4.151 17.791", "Al 6.002 -1.703 17.794", "Al 8.003 -0.015 18.974", "Ni 6.002 -0.727 20.136", "Al 6.002 -3.147 20.047", "Ni 8.003 -4.180 21.294", "Al 8.004 -1.750 21.248", "Al 10.004 0.310 22.345", "Ni 2.000 -0.777 6.388", "Al 2.000 -3.130 6.565", "Ni 4.061 -4.050 7.407", "Al 4.032 -1.597 7.298", "Al 6.002 0.022 8.486", "Ni 4.072 -0.761 9.692", "Al 3.921 -3.181 9.710", "Ni 6.002 -4.147 10.826", "Al 6.002 -1.704 10.953", "Al 8.009 0.006 12.022", "Ni 6.002 -0.710 13.182", "Al 6.002 -3.151 13.182", "Ni 8.003 -4.150 14.337", "Al 8.003 -1.709 14.337", "Al 10.004 0.000 15.492", "Ni 8.002 -0.707 16.658", "Al 8.003 -3.150 16.653", "Ni 10.004 -4.151 17.793", "Al 10.004 -1.703 17.794", "Al 12.005 -0.015 18.974", "Ni 10.004 -0.727 20.136", "Al 10.004 -3.147 20.047", "Ni 12.005 -4.180 21.294", "Al 12.005 -1.750 21.248", "Al 14.006 0.311 22.344"]}}, "run_times": ["r²SCAN relaxation of the crystal, in VASP (5 atoms): 418 s on 32 vCPUs (AMD EPYC).", "a search of cuts and their faces on the learned potential PET-MAD (25 atoms): 459 s on 16 vCPUs (AMD EPYC).", "r²SCAN relaxation of a slab, in VASP, 12 runs (25 to 50 atoms): 279 to 19,550 s each on 32 vCPUs (AMD EPYC, Intel Xeon).", "r²SCAN trial of moments, in VASP, 3 runs (25 to 50 atoms): 712 to 2,622 s each on 32 vCPUs (AMD EPYC, Intel Xeon).", "r²SCAN relaxation of a slab, from a shake, in VASP (25 atoms): 1,424 s on 32 vCPUs (AMD EPYC).", "r²SCAN single point of a slab, in VASP, 7 runs (25 to 50 atoms): 443 to 4,069 s each on 32 vCPUs (AMD EPYC, Intel Xeon).", "r²SCAN single point of the closed cell, in VASP (25 atoms): 510 s on 32 vCPUs (AMD EPYC).", "r²SCAN single point of a partly opened cut, in VASP, 10 runs (25 atoms): 474 to 1,075 s each on 32 vCPUs (AMD EPYC, Intel Xeon).", "PBEsol relaxation of the crystal, in VASP (5 atoms): 74 s on 32 vCPUs (AMD EPYC).", "PBEsol single point of the closed cell, in VASP (25 atoms): 320 s on 32 vCPUs (AMD EPYC).", "PBEsol single point of a slab, in VASP, 4 runs (25 to 50 atoms): 539 to 4,288 s each on 32 vCPUs (AMD EPYC, Intel Xeon).", "PBEsol single point of a partly opened cut, in VASP (25 atoms): 420 s on 32 vCPUs (AMD EPYC).", "RPBE relaxation of the crystal, in VASP (5 atoms): 88 s on 32 vCPUs (AMD EPYC).", "RPBE single point of the closed cell, in VASP (25 atoms): 237 s on 32 vCPUs (AMD EPYC).", "RPBE single point of a slab, in VASP, 4 runs (25 to 50 atoms): 615 to 2,920 s each on 32 vCPUs (AMD EPYC, Intel Xeon).", "RPBE single point of a partly opened cut, in VASP (25 atoms): 455 s on 32 vCPUs (AMD EPYC).", "r²SCAN+rVV10 single point of the closed cell, in VASP (25 atoms): 429 s on 32 vCPUs (AMD EPYC).", "r²SCAN+rVV10 single point of a slab, in VASP, 4 runs (25 to 50 atoms): 1,026 to 4,684 s each on 32 vCPUs (AMD EPYC, Intel Xeon).", "r²SCAN+rVV10 single point of a partly opened cut, in VASP (25 atoms): 887 s on 32 vCPUs (Intel Xeon).", "a search of faces in a wider cell on the learned potential PET-MAD, 6 runs (50 atoms): 653 to 1,387 s each on 16 vCPUs (AMD EPYC, Intel Xeon).", "r²SCAN phonons and stiffness of the unstrained crystal, in VASP (30 atoms): 4,921 s on 32 vCPUs (AMD EPYC)."]}